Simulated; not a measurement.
{"material": "β-Al₀.₂₅Ga₁.₇₅O₃/β-Al₁.₅In₀.₅O₃ on β-AlGaO₃(001)", "family": "junctions of β-Ga₂O₃'s alloys", "design": {"substrate": "beta-AlGaO3", "face": "001", "first": "beta-Al0.25Ga1.75O3", "second": "beta-Al1.5In0.5O3"}, "junction": "β-Al₀.₂₅Ga₁.₇₅O₃/β-Al₁.₅In₀.₅O₃ on β-AlGaO₃(001)", "structure": "β-gallia", "substrate": "β-AlGaO₃", "face": "(001)", "method": {"program": "dft", "version": "0.2.0 for most permittivities and relaxations of superlattices", "settings": "PAW at 520 eV. Each layer is relaxed in r²SCAN as a strained bulk crystal. Its band edges are those of a dielectric-dependent hybrid, which is PBE0 with its share of exact exchange set once to the inverse of the layer's electronic permittivity in r²SCAN. r²SCAN adds the shifts from a finer k-mesh and from spin–orbit coupling. The potentials at the atoms of an r²SCAN superlattice line up the two layers, whose middles are held while the interfaces relax, and the barriers are the mean of its two interfaces'."}, "check_against_measurements": {"summary": "The barrier for electrons was compared with 10 measured junctions of β-(Al,Ga)₂O₃ on β-Ga₂O₃ (Bhuiyan et al., 2020, 2021 and 2023; Wakabayashi et al., 2018), each a valence offset from photoemission plus measured gaps, with up to 52% Al, which was rounded to eighths. Its mean error was 0.07 eV in a value and 0.12 eV in a change between two junctions, but nine of the ten come from one laboratory and are uncertain by 0.15 to 0.2 eV, and four are on (100), which isn't offered here since its calculated value depends by up to 0.2 eV on where the alloy's cell is cut. The barrier for holes, on which the type of alignment rests, failed its check, and the face's effect, alloys with In or more Al, other substrates and the gaps are unchecked.", "properties": {"barrier for electrons": {"bar": "met", "least_change_taken_as_resolved": "0.2 eV"}}, "failed": {"barrier for holes": "an error in a change of 0.133 eV, against a bar of 0.06 and 0.125 for predicting no change"}}, "warnings": "An alloy is one small ordered cell, the interfaces are undoped, and the atoms don't vibrate. Whether a layer could be grown, or would relax its strain, separate or take another structure, is untested.", "definitions": "The barrier for electrons is the second layer's conduction edge less the first's, and that for holes is the first's valence edge less the second's. Of the four methods, the last is the result, and the only one that the check against measurements speaks of. The substrate only sets the lattice in the plane. Strain is positive under tension, against a lattice that in an alloy is interpolated linearly between calculated ones.", "barriers_from_the_first_layer_into_the_second_eV": {"r²SCAN": {"electrons": 0.493, "holes": -0.104}, "HSE06": {"electrons": 0.381, "holes": -0.074}, "dielectric-dependent hybrid": {"electrons": 0.509, "holes": 0.18}, "that hybrid with spin–orbit coupling": {"electrons": 0.509, "holes": 0.181}}, "calculated_alignment": "straddling (type I)", "layers": [{"material": "β-Al₀.₂₅Ga₁.₇₅O₃", "is_an_ordered_model_of_an_alloy": true, "strains_along_the_cell_vectors_in_the_plane_percent": [-1.37, -1.62], "principal_strains_in_the_plane_percent": [-1.62, -1.37], "strain_along_the_growth_percent": 0.94, "mean_bonds_A": {"Al–O": 1.929, "Ga–O": 1.981, "Ga–O in tetrahedra": 1.836}, "electronic_permittivity_r2scan": 3.65, "share_of_exact_exchange": 0.274, "orbitals_of_the_edges_r2scan": {"valence": {"O 2p": 0.985, "Ga 3d": 0.007}, "conduction": {"O 2s": 0.318, "O 2p": 0.027, "Al 3s": 0.038, "Ga 4s": 0.599, "Ga 4p": 0.018}}, "gap_eV": {"r²SCAN": 3.339, "HSE06": 4.48, "dielectric-dependent hybrid": 5.452, "that hybrid with spin–orbit coupling": 5.453}, "structure_before_relaxing_A": {"symbols": ["O", "O", "O", "O", "O", "O", "O", "O", "O", "O", "O", "O", "Al", "Ga", "Ga", "Ga", "Ga", "Ga", "Ga", "Ga"], "cell": [[12.031, 0.0, 0.0], [0.0, 2.974, 0.0], [-1.396402, 0.0, 5.668045]], "positions": [[1.831511, 0.0, 0.623485], [7.847011, 1.487, 0.623485], [5.608501, 0.0, 1.456688], [11.624001, 1.487, 1.456688], [9.339409, 0.0, 2.476936], [3.323909, 1.487, 2.476936], [1.295189, 0.0, 3.191109], [7.310689, 1.487, 3.191109], [5.026097, 0.0, 4.211357], [-0.989403, 1.487, 4.211357], [8.803087, 0.0, 5.04456], [2.787587, 1.487, 5.04456], [7.50199, 0.0, 1.779766], [1.48649, 1.487, 1.779766], [3.132608, 0.0, 3.888279], [9.148108, 1.487, 3.888279], [10.661948, 0.0, 1.161949], [4.646448, 1.487, 1.161949], [-0.027349, 0.0, 4.506096], [5.988151, 1.487, 4.506096]]}, "structure_after_relaxing_A": {"symbols": ["O", "O", "O", "O", "O", "O", "O", "O", "O", "O", "O", "O", "Al", "Ga", "Ga", "Ga", "Ga", "Ga", "Ga", "Ga"], "cell": [[12.031, 0.0, 0.0], [0.0, 2.974, 0.0], [-1.38668, 0.0, 5.66972]], "positions": [[1.859191, 0.0, 0.622023], [7.843946, 1.487, 0.685808], [5.672811, 0.0, 1.452948], [11.609738, 1.487, 1.4273], [9.294712, -0.0, 2.451747], [3.355022, 1.487, 2.488], [1.30005, -0.0, 3.183742], [7.293394, 1.487, 3.137815], [5.062936, 0.0, 4.249178], [-1.001716, 1.487, 4.218849], [8.733573, -0.0, 5.024054], [2.781501, 1.487, 5.059444], [7.482059, -0.0, 1.801814], [1.47298, 1.487, 1.79088], [3.18493, 0.0, 3.888677], [9.15258, 1.487, 3.850105], [10.596518, -0.0, 1.124283], [4.656239, 1.487, 1.156783], [0.015703, 0.0, 4.523424], [6.077036, 1.487, 4.560327]]}}, {"material": "β-Al₁.₅In₀.₅O₃", "is_an_ordered_model_of_an_alloy": true, "strains_along_the_cell_vectors_in_the_plane_percent": [-2.05, -2.01], "principal_strains_in_the_plane_percent": [-2.05, -2.01], "strain_along_the_growth_percent": 1.9, "mean_bonds_A": {"In–O": 2.123, "Al–O": 1.949, "Al–O in tetrahedra": 1.764}, "electronic_permittivity_r2scan": 3.22, "share_of_exact_exchange": 0.311, "orbitals_of_the_edges_r2scan": {"valence": {"O 2s": 0.006, "O 2p": 0.971, "Al 3p": 0.017}, "conduction": {"O 2s": 0.283, "O 2p": 0.1, "In 5s": 0.323, "In 5p": 0.023, "Al 3s": 0.261, "Al 3p": 0.009}}, "gap_eV": {"r²SCAN": 3.728, "HSE06": 4.787, "dielectric-dependent hybrid": 6.141, "that hybrid with spin–orbit coupling": 6.143}, "structure_before_relaxing_A": {"symbols": ["O", "O", "O", "O", "O", "O", "O", "O", "O", "O", "O", "O", "In", "Al", "In", "Al", "Al", "Al", "Al", "Al"], "cell": [[12.031, 0.0, 0.0], [0.0, 2.974, 0.0], [-1.31609, 0.0, 5.693356]], "positions": [[1.840345, 0.0, 0.626269], [7.855845, 1.487, 0.626269], [5.629141, 0.0, 1.463193], [11.644641, 1.487, 1.463193], [9.374506, 0.0, 2.487997], [3.359006, 1.487, 2.487997], [1.340405, 0.0, 3.20536], [7.355905, 1.487, 3.20536], [5.085769, 0.0, 4.230164], [-0.929731, 1.487, 4.230164], [8.874565, 0.0, 5.067087], [2.859065, 1.487, 5.067087], [7.527208, 0.0, 1.787714], [1.511708, 1.487, 1.787714], [3.187703, 0.0, 3.905643], [9.203203, 1.487, 3.905643], [10.678412, 0.0, 1.167138], [4.662912, 1.487, 1.167138], [0.036499, 0.0, 4.526218], [6.051999, 1.487, 4.526218]]}, "structure_after_relaxing_A": {"symbols": ["O", "O", "O", "O", "O", "O", "O", "O", "O", "O", "O", "O", "In", "Al", "In", "Al", "Al", "Al", "Al", "Al"], "cell": [[12.031, 0.0, 0.0], [0.0, 2.974, 0.0], [-1.262136, 0.0, 5.730792]], "positions": [[1.677728, 0.0, 0.569208], [7.968989, 1.487, 0.531871], [5.449168, 0.0, 1.438276], [11.600042, 1.487, 1.431721], [9.583184, 0.0, 2.609769], [3.242438, 1.487, 2.275552], [1.185681, 0.0, 3.121022], [7.526427, 1.487, 3.45524], [5.319697, 0.0, 4.292515], [-0.831177, 1.487, 4.299071], [9.091136, 0.0, 5.161584], [2.799876, 1.487, 5.19892], [7.538113, -0.0, 1.901362], [1.377005, 1.487, 1.709958], [3.230751, 0.0, 3.82943], [9.39186, 1.487, 4.020834], [10.710107, -0.0, 1.182083], [4.560269, 1.487, 1.113978], [0.058758, 0.0, 4.548709], [6.208596, 1.487, 4.616813]]}}], "superlattice": {"thicknesses_A": {"β-Al₀.₂₅Ga₁.₇₅O₃": 14.2, "β-Al₁.₅In₀.₅O₃": 14.3}, "atoms_held": [1, 4, 7, 10, 13, 16, 19, 21, 23, 25, 26, 28, 31, 34, 37, 39, 41, 44, 46, 48, 51, 53, 54, 56, 58, 60, 63, 66, 69, 72, 75, 78, 80, 82, 85, 88, 91, 93, 95, 98], "structure_before_relaxing_A": {"symbols": ["O", "O", "O", "O", "O", "O", "O", "O", "O", "O", "O", "O", "O", "O", "O", "O", "O", "O", "O", "O", "O", "O", "O", "O", "O", "O", "O", "O", "O", "O", "Al", "Al", "Al", "Ga", "Ga", "Ga", "Ga", "Ga", "Ga", "Ga", "Ga", "Ga", "Ga", "Ga", "Ga", "Ga", "Ga", "Ga", "Ga", "Ga", "O", "O", "O", "O", "O", "O", "O", "O", "O", "O", "O", "O", "O", "O", "O", "O", "O", "O", "O", "O", "O", "O", "O", "O", "O", "O", "O", "O", "O", "O", "In", "In", "Al", "Al", "In", "In", "In", "Al", "Al", "Al", "Al", "Al", "Al", "Al", "Al", "Al", "Al", "Al", "Al", "Al"], "cell": [[12.031, 0.0, 0.0], [0.0, 2.974, 0.0], [5.40896, 0.0, 28.50128]], "positions": [[1.859191, 0.0, 0.622023], [12.503511, 0.0, 6.291743], [11.116831, 0.0, 11.961463], [7.843946, 1.487, 0.685808], [6.457266, 1.487, 6.355528], [5.070586, 1.487, 12.025248], [5.672811, 0.0, 1.452948], [4.286131, 0.0, 7.122668], [2.899451, 0.0, 12.792388], [11.609738, 1.487, 1.4273], [10.223058, 1.487, 7.09702], [8.836378, 1.487, 12.76674], [9.294712, 0.0, 2.451747], [7.908032, 0.0, 8.121467], [6.521352, 0.0, 13.791187], [3.355022, 1.487, 2.488], [1.968342, 1.487, 8.15772], [12.612662, 1.487, 13.82744], [1.30005, 0.0, 3.183742], [11.94437, 0.0, 8.853462], [7.293394, 1.487, 3.137815], [5.906714, 1.487, 8.807535], [5.062936, 0.0, 4.249178], [3.676256, 0.0, 9.918898], [11.029284, 1.487, 4.218849], [9.642604, 1.487, 9.888569], [8.733573, 0.0, 5.024054], [7.346893, 0.0, 10.693774], [2.781501, 1.487, 5.059444], [13.425821, 1.487, 10.729164], [7.482059, 0.0, 1.801814], [6.095379, 0.0, 7.471534], [4.708699, 0.0, 13.141254], [1.47298, 1.487, 1.79088], [12.1173, 1.487, 7.4606], [10.73062, 1.487, 13.13032], [3.18493, 0.0, 3.888677], [13.82925, 0.0, 9.558397], [9.15258, 1.487, 3.850105], [7.7659, 1.487, 9.519825], [10.596518, 0.0, 1.124283], [9.209838, 0.0, 6.794003], [7.823158, 0.0, 12.463723], [4.656239, 1.487, 1.156783], [3.269559, 1.487, 6.826503], [13.913879, 1.487, 12.496223], [12.046703, 0.0, 4.523424], [10.660023, 0.0, 10.193144], [6.077036, 1.487, 4.560327], [4.690356, 1.487, 10.230047], [9.61096, 0.0, 17.608904], [8.348824, 0.0, 23.339696], [3.871221, 1.487, 17.571567], [14.640085, 1.487, 23.302359], [13.3824, 0.0, 18.477972], [12.120264, 0.0, 24.208764], [7.502274, 1.487, 18.471417], [6.240138, 1.487, 24.202209], [5.485416, 0.0, 19.649465], [16.25428, 0.0, 25.380257], [11.17567, 1.487, 19.315248], [9.913534, 1.487, 25.04604], [10.381049, 0.0, 14.429926], [9.118913, 0.0, 20.160718], [7.856777, 0.0, 25.89151], [4.690795, 1.487, 14.764144], [15.459659, 1.487, 20.494936], [14.197523, 1.487, 26.225728], [14.515065, 0.0, 15.601419], [13.252929, 0.0, 21.332211], [11.990793, 0.0, 27.063003], [8.364191, 1.487, 15.607975], [7.102055, 1.487, 21.338767], [5.839919, 1.487, 27.069559], [6.255504, 0.0, 16.470488], [4.993368, 0.0, 22.20128], [15.762232, 0.0, 27.932072], [11.995244, 1.487, 16.507824], [10.733108, 1.487, 22.238616], [9.470972, 1.487, 27.969408], [15.471345, 0.0, 18.941058], [14.209209, 0.0, 24.67185], [9.310237, 1.487, 18.749654], [8.048101, 1.487, 24.480446], [12.426119, 0.0, 15.138334], [11.163983, 0.0, 20.869126], [9.901847, 0.0, 26.599918], [6.556228, 1.487, 15.329738], [5.294092, 1.487, 21.06053], [16.062956, 1.487, 26.791322], [6.612339, 0.0, 18.221779], [5.350203, 0.0, 23.952571], [12.493501, 1.487, 18.153674], [11.231365, 1.487, 23.884466], [9.254126, 0.0, 15.857613], [7.99199, 0.0, 21.588405], [6.729854, 0.0, 27.319197], [3.372964, 1.487, 15.925717], [14.141828, 1.487, 21.656509], [12.879692, 1.487, 27.387301]]}, "structure_after_relaxing_A": {"symbols": ["O", "O", "O", "O", "O", "O", "O", "O", "O", "O", "O", "O", "O", "O", "O", "O", "O", "O", "O", "O", "O", "O", "O", "O", "O", "O", "O", "O", "O", "O", "Al", "Al", "Al", "Ga", "Ga", "Ga", "Ga", "Ga", "Ga", "Ga", "Ga", "Ga", "Ga", "Ga", "Ga", "Ga", "Ga", "Ga", "Ga", "Ga", "O", "O", "O", "O", "O", "O", "O", "O", "O", "O", "O", "O", "O", "O", "O", "O", "O", "O", "O", "O", "O", "O", "O", "O", "O", "O", "O", "O", "O", "O", "In", "In", "Al", "Al", "In", "In", "In", "Al", "Al", "Al", "Al", "Al", "Al", "Al", "Al", "Al", "Al", "Al", "Al", "Al"], "cell": [[12.031, 0.0, 0.0], [0.0, 2.974, 0.0], [5.40896, 0.0, 28.50128]], "positions": [[1.766686, 0.0, 0.523732], [12.503511, 0.0, 6.291743], [11.067369, -0.0, 11.960166], [7.854543, 1.487, 0.685192], [6.457266, 1.487, 6.355528], [5.121865, 1.487, 12.071888], [5.708262, -0.0, 1.465642], [4.286131, 0.0, 7.122668], [2.979689, 0.0, 12.86108], [11.601681, 1.487, 1.49555], [10.223058, 1.487, 7.09702], [8.792399, 1.487, 12.719978], [9.305908, 0.0, 2.451011], [7.908032, 0.0, 8.121467], [6.588307, -0.0, 13.906799], [3.334897, 1.487, 2.479819], [1.968342, 1.487, 8.15772], [12.626164, 1.487, 13.683633], [1.29988, -0.0, 3.171391], [11.94437, 0.0, 8.853462], [7.303961, 1.487, 3.147131], [5.906714, 1.487, 8.807535], [5.05592, -0.0, 4.235532], [3.676256, 0.0, 9.918898], [11.024718, 1.487, 4.249122], [9.642604, 1.487, 9.888569], [8.733573, 0.0, 5.024054], [7.318595, -0.0, 10.690874], [2.781501, 1.487, 5.059444], [13.457503, 1.487, 10.731713], [7.511835, -0.0, 1.822359], [6.095379, 0.0, 7.471534], [4.809184, 0.0, 13.228832], [1.471869, 1.487, 1.72385], [12.1173, 1.487, 7.4606], [10.657998, 1.487, 13.115438], [3.156673, 0.0, 3.886787], [13.82925, 0.0, 9.558397], [9.164274, 1.487, 3.855353], [7.7659, 1.487, 9.519825], [10.625561, 0.0, 1.126544], [9.209838, 0.0, 6.794003], [7.78105, -0.0, 12.47262], [4.683053, 1.487, 1.224761], [3.269559, 1.487, 6.826503], [14.013904, 1.487, 12.462089], [12.046703, 0.0, 4.523424], [10.65095, 0.0, 10.19043], [6.077036, 1.487, 4.560327], [4.70969, 1.487, 10.255835], [9.58514, -0.0, 17.603764], [8.348824, 0.0, 23.339696], [3.931714, 1.487, 17.570534], [14.640085, 1.487, 23.302359], [13.3824, 0.0, 18.477972], [12.113307, 0.0, 24.200415], [7.502274, 1.487, 18.471417], [6.242188, 1.487, 24.217139], [5.485416, 0.0, 19.649465], [16.246276, -0.0, 25.360775], [11.17567, 1.487, 19.315248], [9.926009, 1.487, 25.067405], [10.435773, -0.0, 14.522487], [9.118913, 0.0, 20.160718], [7.872595, -0.0, 25.894518], [4.665045, 1.487, 14.58994], [15.459659, 1.487, 20.494936], [14.178126, 1.487, 26.22776], [14.582048, 0.0, 15.671824], [13.252929, 0.0, 21.332211], [12.032052, -0.0, 27.104177], [8.318507, 1.487, 15.557377], [7.102055, 1.487, 21.338767], [5.823691, 1.487, 27.082975], [6.208179, -0.0, 16.448189], [4.993368, 0.0, 22.20128], [15.697232, -0.0, 27.834132], [11.986883, 1.487, 16.538158], [10.733108, 1.487, 22.238616], [9.495217, 1.487, 28.010376], [15.471345, 0.0, 18.941058], [14.177481, -0.0, 24.67548], [9.310237, 1.487, 18.749654], [8.063728, 1.487, 24.489082], [12.517688, -0.0, 15.212249], [11.163983, 0.0, 20.869126], [9.935635, -0.0, 26.642457], [6.486736, 1.487, 15.293962], [5.294092, 1.487, 21.06053], [16.053081, 1.487, 26.719737], [6.596671, -0.0, 18.213663], [5.350203, 0.0, 23.952571], [12.50111, 1.487, 18.168593], [11.231365, 1.487, 23.884466], [9.219234, -0.0, 15.865264], [7.99199, 0.0, 21.588405], [6.73789, -0.0, 27.297002], [3.459694, 1.487, 15.895179], [14.141828, 1.487, 21.656509], [12.908363, 1.487, 27.479304]]}}, "run_times": ["r²SCAN relaxation of a strained layer in the DFT code, 2 runs (20 atoms): 33 to 39 s each on 16 vCPUs (AMD EPYC, Intel Xeon).", "r²SCAN bands and permittivity of a strained layer in the DFT code, 2 runs (20 atoms): 47 to 106 s each on 16 vCPUs (AMD EPYC).", "r²SCAN, HSE06, dielectric-dependent hybrid and spin–orbit levels of a strained layer in the DFT code, 2 runs (20 atoms): 113 to 123 s each on 16 vCPUs (Intel Xeon).", "r²SCAN relaxation of the superlattice (100 atoms): 218 s on 16 vCPUs (Intel Xeon)."]}